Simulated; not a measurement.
{"material": "amorphous SiO₂/largely crystalline HfO₂ with an oxide layer of 75% Ge and 25% Al", "family": "dipole layers between amorphous silica and largely crystalline hafnia", "design": {"dopant": "Ge", "codopant": "Al", "share": 25}, "added_cations_1e14_per_cm2": {"Al": 1.81, "Ge": 5.44}, "method": "Learned potentials made this structure. NEP89 quenched the two films, and PET-MAD relaxed them, and then, with every mass set to 25 u, melted the middle of the stack at 5000 K, held it at 3200 K for 4.5 ps, cooled it to 1400 K in 9 ps and then to 100 K, and relaxed it. r²SCAN at 500 eV (PAW, Γ point, dipole correction) then relaxed it for up to 12 steps, towards 0.12 eV/Å. Atoms tagged 0 stayed where the potentials put them, and those tagged 2 moved as one body. The undoped stacks' and crystalline oxides' values were calculated beforehand in the DFT code, with the same PAW files. A threshold shift is the vacuum step of a blank, which is the same stack with a layer of HfO₂, less this stack's.", "check_against_measurements": "This method missed its check: for six elements, differences between mean shifts were 0.32 V off, where 0.25 was allowed and predicting no change gives 0.44. That supports a large change's direction, and not its size. The other quantities are unchecked. Measured with Al alone, in other stacks: +40 mV for each 10¹⁴/cm² (Suarez-Segovia et al., IEEE Electron Device Letters), and +0.12 V for 0.56 nm of its oxide (Zheng et al., IEEE Transactions on Electron Devices, 2022). No measured shift was compared for Ge.", "limits": "There is no silicon channel, gate metal or fixed charge, and the layer was put at the interface by hand. The potentials have no explicit long-range electrostatics. PET-MAD's energies favour large dipoles more than r²SCAN's do, so it probably exaggerates differences between layers. The slab's free faces can set its gap. The melt's height is fixed by an assumed volume for each oxide, which the added thickness mostly repeats.", "note": "This is one small glass. Its step scatters from glass to glass by 0.6 to 1.2 V, depending on the layer, so only the mean of many is a prediction. A state's shares are as the DFT code divides it among the atoms, and another division would give other shares.", "zero_of_the_shifts": "The blank only adds HfO₂ to HfO₂, which should shift nothing, yet its vacuum step lies 0.26 ± 0.05 V from that of the stack with no layer, for an unknown cause. So the zero of these shifts is unsure by about that much, and those from the blank were mostly more negative than the measured ones.", "threshold_shift_of_all_cells_V": {"mean": 0.017, "standard_error": 0.077, "cells": 126, "mean_from_the_stack_with_no_layer": 0.277}, "r2SCAN": {"vacuum_step_hafnia_less_silica_eV": -2.155, "slab_gap_eV": 3.91, "highest_filled_state_shares": {"Si": 0.0, "O": 0.95, "Hf": 0.05, "Ge": 0.0, "Al": 0.0}, "lowest_empty_state_shares": {"Si": 0.0, "O": 0.52, "Hf": 0.29, "Ge": 0.18, "Al": 0.01}, "threshold_shift_V": 0.759, "largest_force_left_eV_per_angstrom": 0.075, "dopants": {"Al": {"effective_coordination_number": 4.37, "oxygen_bond_angstrom": 1.788, "share_of_its_oxygens_on_Si": 0.0, "share_of_its_oxygens_on_Hf": 0.56}, "Ge": {"effective_coordination_number": 4.07, "oxygen_bond_angstrom": 1.775, "share_of_its_oxygens_on_Si": 0.05, "share_of_its_oxygens_on_Hf": 0.6}}, "Si_O_Si_bridges": 46, "oxygens_on_one_Si": 4, "O_O_bonds": 0}, "structure_from_the_learned_potentials": {"cell_angstrom": [10.5, 10.5, 29.0], "elements": "Si O O Si O O O O O O O O O O Si O O O O Si O Si O Si O O O Si O O Si O Si Si O O O O O Si O O Si Si Si Si Si O O O O O O Si Si O O O Si Si Si Si O O O O O O Si Si O O O O Hf O O Hf Hf O O Hf O O O O O Hf Hf O O Hf Hf O O Hf O O O O O Hf O O O Hf Hf Hf O O Hf O O O Hf O O O O O O O O Hf O Hf Hf Hf Hf O O O O O O O O Hf Hf Hf Hf O O O O O O O O O O Ge O O O O Ge Ge O O Al Ge Ge Al O Ge O", "tags": "10011111001101001000000010101101100110010001010000011001001111001111100122122122222111111222112121112121222112121222112211221121211122121222111111111111111111111111111", "positions_angstrom": [[5.484, 5.15, 9.934], [6.033, 1.217, 6.329], [3.886, 8.082, 8.645], [3.018, 3.348, 11.057], [1.278, 1.224, 12.167], [0.268, 8.488, 14.788], [10.362, 0.299, 9.898], [6.881, 4.473, 10.457], [4.447, 2.524, 8.055], [1.002, 2.716, 5.292], [3.254, 2.802, 12.566], [7.746, 2.156, 11.395], [8.086, 0.843, 8.015], [1.478, 7.812, 9.751], [3.244, 1.565, 8.585], [6.092, 9.52, 7.861], [0.744, 6.501, 11.89], [9.304, 9.105, 8.064], [6.905, 5.936, 6.057], [1.547, 9.244, 5.896], [5.449, 5.414, 8.308], [9.769, 4.477, 8.525], [0.288, 3.91, 7.424], [2.596, 6.413, 6.019], [6.875, 10.364, 12.679], [10.462, 9.365, 5.617], [7.92, 10.196, 10.285], [6.982, 0.121, 7.031], [1.404, 2.176, 16.97], [4.226, 4.264, 10.481], [2.14, 1.703, 5.907], [9.273, 4.83, 16.679], [4.79, 7.928, 11.348], [4.805, 9.402, 8.832], [7.857, 9.764, 5.963], [8.952, 3.319, 9.312], [3.197, 7.773, 11.73], [8.753, 5.523, 7.834], [1.642, 5.239, 5.421], [2.048, 2.02, 13.375], [5.622, 3.816, 6.156], [9.032, 7.354, 6.0], [8.516, 5.862, 6.27], [7.94, 0.553, 11.685], [4.952, 2.414, 6.505], [0.272, 0.139, 11.528], [9.152, 8.893, 6.428], [4.192, 6.049, 5.999], [2.104, 0.169, 5.355], [2.278, 7.878, 5.314], [9.487, 4.816, 5.409], [2.859, 2.068, 10.051], [0.897, 9.172, 11.827], [5.515, 5.344, 6.672], [2.284, 7.912, 8.396], [5.104, 9.262, 10.429], [2.138, 6.531, 7.574], [2.01, 1.713, 7.543], [8.981, 10.384, 9.058], [1.606, 7.802, 11.355], [0.308, 5.09, 11.148], [8.217, 3.582, 10.756], [3.814, 0.082, 8.423], [1.738, 9.137, 7.499], [1.605, 4.129, 11.176], [9.399, 0.351, 12.347], [5.34, 6.606, 10.609], [2.73, 1.036, 14.472], [6.882, 8.884, 13.374], [0.465, 4.179, 5.834], [3.65, 2.209, 5.557], [8.376, 8.239, 13.237], [7.279, 10.124, 23.642], [2.031, 3.113, 23.659], [4.941, 8.204, 19.528], [2.031, 10.117, 23.647], [4.475, 6.61, 23.708], [8.245, 8.496, 19.671], [5.904, 3.113, 22.168], [9.719, 3.117, 23.705], [7.279, 3.12, 23.635], [0.659, 10.118, 22.175], [9.72, 6.62, 23.699], [6.606, 6.202, 15.717], [9.211, 7.436, 16.356], [8.535, 6.379, 19.191], [1.379, 7.366, 17.298], [4.929, 2.682, 18.458], [2.189, 4.999, 19.605], [2.031, 6.62, 23.658], [4.475, 3.108, 23.703], [0.661, 3.119, 22.184], [10.079, 6.224, 17.936], [10.103, 8.384, 18.523], [10.044, 4.868, 21.89], [1.527, 1.461, 19.419], [2.067, 8.365, 21.695], [5.614, 9.919, 20.146], [3.289, 9.053, 18.376], [9.108, 10.143, 16.612], [7.316, 8.367, 21.69], [7.277, 4.85, 19.611], [10.042, 8.369, 21.884], [0.674, 6.516, 19.963], [2.07, 4.87, 21.702], [8.574, 8.368, 23.272], [3.323, 1.36, 23.28], [1.636, 8.269, 19.383], [1.112, 4.824, 17.842], [7.317, 4.875, 21.686], [8.194, 1.682, 19.63], [4.474, 10.11, 23.706], [10.092, 1.411, 18.682], [9.72, 10.118, 23.698], [8.57, 1.368, 23.269], [7.314, 1.368, 21.684], [1.122, 3.245, 20.119], [6.102, 6.673, 20.092], [10.043, 1.371, 21.885], [4.788, 1.361, 21.884], [1.137, 10.092, 20.086], [1.09, 3.005, 14.244], [4.793, 4.864, 21.893], [3.323, 8.36, 23.281], [6.275, 2.967, 20.025], [0.517, 3.79, 15.985], [8.571, 4.868, 23.272], [7.016, 9.921, 16.486], [5.905, 10.114, 22.173], [8.764, 3.588, 19.588], [1.203, 5.561, 15.176], [3.371, 1.338, 18.602], [2.067, 1.372, 21.696], [4.791, 8.362, 21.89], [4.482, 2.539, 16.528], [7.281, 6.619, 23.651], [6.63, 8.825, 14.974], [0.662, 6.618, 22.181], [5.91, 6.614, 22.178], [3.326, 4.861, 23.286], [3.152, 1.17, 16.372], [3.211, 6.893, 19.708], [3.691, 5.372, 16.406], [3.775, 3.998, 19.219], [6.035, 4.616, 17.947], [7.168, 1.695, 17.785], [7.055, 0.941, 15.26], [9.397, 4.361, 11.632], [6.96, 8.825, 18.253], [9.022, 5.781, 14.163], [8.655, 10.292, 20.093], [5.364, 5.773, 16.79], [9.488, 2.263, 16.06], [1.123, 10.175, 16.889], [0.063, 5.398, 9.584], [3.172, 7.939, 15.42], [9.403, 7.433, 14.419], [2.351, 6.472, 16.012], [5.001, 7.405, 17.515], [5.659, 8.072, 12.7], [7.998, 5.183, 15.441], [3.97, 8.664, 16.774], [7.704, 2.281, 16.076], [10.354, 0.998, 16.989], [7.164, 3.681, 15.312], [10.426, 8.847, 16.574], [4.748, 10.182, 16.484]]}, "structure_after_r2SCAN": {"cell_angstrom": [10.5, 10.5, 29.0], "elements": "Si O O Si O O O O O O O O O O Si O O O O Si O Si O Si O O O Si O O Si O Si Si O O O O O Si O O Si Si Si Si Si O O O O O O Si Si O O O Si Si Si Si O O O O O O Si Si O O O O Hf O O Hf Hf O O Hf O O O O O Hf Hf O O Hf Hf O O Hf O O O O O Hf O O O Hf Hf Hf O O Hf O O O Hf O O O O O O O O Hf O Hf Hf Hf Hf O O O O O O O O Hf Hf Hf Hf O O O O O O O O O O Ge O O O O Ge Ge O O Al Ge Ge Al O Ge O", "tags": "10011111001101001000000010101101100110010001010000011001001111001111100122122122222111111222112121112121222112121222112211221121211122121222111111111111111111111111111", "positions_angstrom": [[5.477, 5.162, 9.926], [6.033, 1.217, 6.329], [3.886, 8.082, 8.645], [3.007, 3.374, 11.028], [1.222, 1.272, 12.103], [0.217, 8.577, 14.64], [10.34, 0.316, 9.884], [6.873, 4.483, 10.44], [4.447, 2.524, 8.055], [1.002, 2.716, 5.292], [3.244, 2.814, 12.53], [7.724, 2.172, 11.374], [8.086, 0.843, 8.015], [1.453, 7.832, 9.738], [3.244, 1.565, 8.585], [6.092, 9.52, 7.861], [0.698, 6.532, 11.875], [9.304, 9.105, 8.064], [6.905, 5.936, 6.057], [1.547, 9.244, 5.896], [5.449, 5.414, 8.308], [9.769, 4.477, 8.525], [0.288, 3.91, 7.424], [2.596, 6.413, 6.019], [6.807, 10.398, 12.61], [10.462, 9.365, 5.617], [7.911, 10.193, 10.268], [6.982, 0.121, 7.031], [1.312, 2.275, 16.876], [4.214, 4.282, 10.459], [2.14, 1.703, 5.907], [9.156, 4.932, 16.535], [4.75, 7.927, 11.329], [4.805, 9.402, 8.832], [7.857, 9.764, 5.963], [8.952, 3.318, 9.307], [3.159, 7.772, 11.705], [8.753, 5.523, 7.834], [1.642, 5.239, 5.421], [2.009, 2.054, 13.296], [5.622, 3.816, 6.156], [9.032, 7.354, 6.0], [8.516, 5.862, 6.27], [7.911, 0.571, 11.65], [4.952, 2.414, 6.505], [0.233, 0.157, 11.502], [9.152, 8.893, 6.428], [4.192, 6.049, 5.999], [2.104, 0.169, 5.355], [2.278, 7.878, 5.314], [9.487, 4.816, 5.409], [2.845, 2.084, 10.04], [0.87, 9.197, 11.813], [5.515, 5.344, 6.672], [2.284, 7.912, 8.396], [5.094, 9.261, 10.427], [2.138, 6.531, 7.574], [2.01, 1.713, 7.543], [8.973, 10.383, 9.044], [1.57, 7.825, 11.337], [0.289, 5.106, 11.143], [8.206, 3.593, 10.738], [3.814, 0.082, 8.423], [1.738, 9.137, 7.499], [1.601, 4.165, 11.176], [9.363, 0.37, 12.333], [5.335, 6.609, 10.616], [2.638, 1.036, 14.384], [6.826, 8.92, 13.292], [0.465, 4.179, 5.834], [3.65, 2.209, 5.557], [8.315, 8.287, 13.104], [7.179, 10.274, 23.45], [1.931, 3.263, 23.467], [4.872, 8.355, 19.317], [1.931, 10.267, 23.455], [4.374, 6.76, 23.516], [8.185, 8.627, 19.51], [5.803, 3.263, 21.976], [9.618, 3.267, 23.513], [7.178, 3.27, 23.443], [0.558, 10.268, 21.984], [9.62, 6.77, 23.507], [6.508, 6.278, 15.482], [9.138, 7.536, 16.183], [8.458, 6.497, 19.041], [1.293, 7.478, 17.126], [4.827, 2.822, 18.269], [2.103, 5.153, 19.424], [1.93, 6.77, 23.466], [4.374, 3.258, 23.511], [0.56, 3.269, 21.992], [9.984, 6.337, 17.766], [10.013, 8.508, 18.344], [9.943, 5.018, 21.698], [1.419, 1.618, 19.209], [1.967, 8.515, 21.504], [5.504, 10.088, 19.951], [3.207, 9.189, 18.139], [9.026, 10.248, 16.458], [7.215, 8.517, 21.499], [7.179, 4.991, 19.421], [9.942, 8.519, 21.692], [0.594, 6.664, 19.776], [1.97, 5.02, 21.511], [8.473, 8.518, 23.081], [3.223, 1.51, 23.089], [1.557, 8.426, 19.178], [1.019, 4.943, 17.671], [7.217, 5.025, 21.494], [8.079, 1.805, 19.448], [4.374, 10.26, 23.514], [9.964, 1.539, 18.518], [9.62, 10.268, 23.506], [8.47, 1.518, 23.078], [7.214, 1.518, 21.492], [1.037, 3.392, 19.929], [6.002, 6.807, 19.903], [9.942, 1.521, 21.694], [4.687, 1.511, 21.692], [1.068, 10.244, 19.89], [1.069, 3.066, 14.156], [4.692, 5.014, 21.701], [3.222, 8.51, 23.089], [6.157, 3.109, 19.836], [0.426, 3.888, 15.85], [8.47, 5.018, 23.081], [6.931, 10.051, 16.354], [5.804, 10.264, 21.981], [8.652, 3.701, 19.454], [1.084, 5.666, 15.026], [3.301, 1.469, 18.46], [1.967, 1.523, 21.504], [4.69, 8.512, 21.698], [4.378, 2.623, 16.347], [7.18, 6.769, 23.46], [6.621, 8.887, 14.898], [0.561, 6.768, 21.989], [5.809, 6.764, 21.986], [3.226, 5.011, 23.094], [3.07, 1.231, 16.264], [3.129, 7.059, 19.52], [3.593, 5.485, 16.22], [3.679, 4.159, 18.996], [5.954, 4.748, 17.74], [7.064, 1.81, 17.594], [6.981, 1.025, 15.076], [9.386, 4.364, 11.62], [6.867, 8.938, 18.127], [8.987, 5.847, 14.006], [8.566, 10.421, 19.952], [5.271, 5.881, 16.566], [9.408, 2.363, 15.886], [1.029, 10.288, 16.751], [0.06, 5.402, 9.578], [3.076, 8.036, 15.218], [9.367, 7.5, 14.266], [2.248, 6.583, 15.836], [4.938, 7.512, 17.304], [5.583, 8.09, 12.701], [7.916, 5.274, 15.254], [3.901, 8.751, 16.554], [7.623, 2.38, 15.871], [10.252, 1.101, 16.833], [7.105, 3.769, 15.085], [10.342, 8.958, 16.405], [4.679, 10.277, 16.296]]}, "run_times": ["melt and quench of 2 cells with the learned potential PET-MAD, 64 runs (167 atoms): 1,915 to 5,042 s each on 4 vCPUs (AMD EPYC, Intel Xeon).", "r²SCAN relaxation, 128 runs (167 atoms): 102 to 1,306 s each on 16 vCPUs (AMD EPYC, Intel Xeon).", "HSE06 single point, 4 runs (167 atoms): 376 to 426 s each on 16 vCPUs (AMD EPYC)."]}